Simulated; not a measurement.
{"formula": "BaMgGe", "space_group": "P4/nmm", "property": "thermal expansion", "method": {"name": "the quasi-harmonic approximation to first order (Grüneisen's relation), by finite displacements in r²SCAN", "program": "The DFT code for the forces and stresses, with our own scripts for the phonons and their sums", "known_error": "In our test of r²SCAN on 24 metals, mostly elements, the mean coefficient near 300 K was typically 10% from the measured one, and nine in ten were within 27%, while along an axis r²SCAN and PBEsol differed by up to 7 × 10⁻⁶/K in seven metals, and by 17 in a layered one."}, "notes": ["The phonons are frozen waves at 2 special wavevectors, in supercells of up to 24 atoms, with the crystal pulled and pushed by up to 0.8%.", "The modes and the stiffness are kept as at 0 K, so above 300 K a real crystal's coefficient usually rises further than these do.", "The full quasi-harmonic approximation, which lets the crystal soften as it swells, is no surer than the first order. Here the full approximation takes each frequency as a straight line in the strain. In our test on seven cubic crystals, a fifth to a third of its rise over the first-order value came from that simplification.", "In our test, a finer set of wavevectors typically moved the Grüneisen parameter of a group of modes by under 0.1, but by up to 0.4, and its mean frequency by up to 6%.", "The listed modes are at the volume of 0 K, and their Grüneisen parameters are for pressure from all sides. A single mode's is less sure than a group's, above all at a low frequency.", "In a metal the axes are much less sure than their mean.", "Left out are defects, melting and other changes of phase, and any anharmonicity beyond the modes' shift with strain.", "A mean coefficient is over the directions, and at one temperature unless a range is named. The bulk moduli are Reuss's bound. Those at 0 and 300 K are the static lattice's at those temperatures' volumes, so they have only the softening that comes from swelling. The modes are grouped by frequency, and their Grüneisen parameters are weighted by heat capacity. Those, the thermal pressures and any compliances are at the volume of 0 K with zero-point motion, and the mean coefficient is the thermal pressure over three times the modulus there.", "Wavevectors q are in the reciprocal axes of the conventional cell."], "caution": "Some of these results are doubtful; see the notes after them.", "structure": {"origin_choice": 2, "cell": {"a": 4.675, "c": 7.899}, "sites": [["Ba", "2c", 0.25, 0.25, 0.3379], ["Mg", "2a", 0.75, 0.25, 0], ["Ge", "2c", 0.25, 0.25, 0.795]], "relaxed_in": "r²SCAN", "starting_structure": "a measured one from the Crystallography Open Database"}, "values": {"mean_linear_expansion_at_300_K_1e-6_per_K": 16.4, "expansion_by_axis_at_300_K_1e-6_per_K": {"a": 17.4, "b": 17.4, "c": 14.3}, "thermal_pressure_by_axis_at_300_K_MPa_per_K": {"a": 1.9, "b": 1.9, "c": 1.5}, "compliances_at_0_K_per_TPa": {"S11 + S12": 14.0, "S13": -5.98, "S33": 24.9}, "mean_linear_expansion_by_temperature_1e-6_per_K": {"100 K": 12.5, "200 K": 15.6, "300 K": 16.4, "400 K": 16.6, "500 K": 16.8, "700 K": 16.9, "1000 K": 16.9, "1300 K": null}, "mean_linear_expansion_from_300_to_1000_K_1e-6_per_K": 16.8, "fully_quasi_harmonic_expansion_at_300_K_1e-6_per_K": 17.6, "mean_gruneisen_parameter_at_300_K": 1.22, "mean_frequency_by_third_of_the_modes_cm-1": {"lowest": 69, "middle": 121, "highest": 221}, "gruneisen_parameter_by_third_of_the_modes": {"lowest": 1.3, "middle": 1.3, "highest": 1.1}, "part_of_mean_expansion_by_third_of_the_modes_1e-6_per_K": {"lowest": 6.1, "middle": 5.7, "highest": 4.6}, "thermal_pressure_at_300_K_MPa_per_K": 1.7, "zero_point_swelling_percent_of_volume": 0.48, "volume_at_300_K_Å3_per_atom": 29.24, "density_at_300_K_g_per_cm3": 4.43, "static_bulk_modulus_GPa": 35, "bulk_modulus_at_0_K_GPa": 34, "bulk_modulus_at_300_K_GPa": 33, "heat_capacity_at_constant_pressure_at_300_K_J_per_K_mol_atoms": 24.4, "specific_heat_at_300_K_J_per_g_K": 0.312, "electrons_part_of_heat_capacity_J_per_K_mol_atoms": 0.1, "calculated_wavevectors": [{"at": "q = (1/4, 0, 0)", "percent_of_zone": 50.0, "modes_as_cm-1_and_gruneisen_parameter": [[44, 0.2], [45, 1.3], [65, 1.0], [72, 1.7], [73, 1.2], [73, 1.8], [99, 1.2], [106, 2.3], [112, 1.3], [119, 0.7], [135, 1.0], [137, 1.4], [200, 1.24], [207, 1.0], [224, 0.93], [229, 1.19], [232, 1.23], [249, 0.81]]}, {"at": "q = (1/2, 1/4, 0)", "percent_of_zone": 50.0, "modes_as_cm-1_and_gruneisen_parameter": [[63, 1.5], [63, 1.5], [72, 1.9], [72, 1.9], [90, 0.9], [90, 0.9], [112, 1.5], [112, 1.5], [120, 0.9], [120, 0.9], [142, 1.1], [142, 1.1], [189, 1.14], [189, 1.14], [220, 1.11], [220, 1.11], [250, 1.1], [250, 1.1]]}]}, "measured": ["Measured: density 4.54 g/cm³ (anti-PbFCl type, directly measured density).", "Measured: density 4.56 g/cm³ (anti-PbFCl type, from cell volume, X-ray).", "Measured: volume 28.42 Å³/atom (diffraction)."], "ground_state": {"method": "r²SCAN", "program": "dft", "energy_above_hull_meV_per_atom": 0, "magnetic_order": "none"}, "notes_on_the_results": {"notes": ["The wavevectors were chosen by the learned potentials PET-OMAD and PET-MAD, which give 17.4 and 16.4 × 10⁻⁶/K for the mean coefficient at 300 K, on structures that the potentials relaxed and DFT didn't. In our tests such a set typically missed a denser one's mean coefficient by 1%, and one time in ten by 4%, and an axis by three times as much.", "By 1300 K its length along an axis has changed by over 1.7%, beyond which this first-order theory isn't trusted. At face value, and if the crystal stays solid, its mean coefficient is 16.9 × 10⁻⁶/K at 1300 K, which isn't counted as a result.", "No mode at these wavevectors has a negative Grüneisen parameter.", "In DFT the crystal has no imaginary mode at the wavevectors that were calculated for these numbers, near the volume that zero-point motion gives it. The electrons are smeared by 0.25 eV, which can hide an instability that comes from states near the Fermi level. The crystal is stable throughout the zone in the learned potentials PET-OMAD, PET-MAD and PET-OMat, on structures that the potentials relaxed and DFT didn't.", "A separate calculation of its harmonic spectrum, by frozen waves, found no imaginary mode at its own wavevectors.", "The remaining notes are on the crystal's structure and ground state.", "Learned potentials relaxed some other structures of this formula and put them higher, and DFT didn't calculate them, so one may still be lower."]}, "run_times": {"this_property": ["The learned potential PET-OMAD, relaxation, and quasi-harmonic phonons in supercells (6-atom unit cell): 78 s on 4 vCPUs (Intel Xeon).", "The learned potential PET-MAD, relaxation, and quasi-harmonic phonons in supercells (6-atom unit cell): 1.7 min on 4 vCPUs (Intel Xeon).", "The learned potential PET-OMat, relaxation, and quasi-harmonic phonons in supercells (6-atom unit cell): 71 s on 4 vCPUs (Intel Xeon).", "r²SCAN single point, 14 runs (6 atoms, 512 k-points): 6 to 22 s each on 4 vCPUs, summing to 2.7 min.", "r²SCAN single point, 24 runs (24 atoms, 48 k-points): 26 to 86 s each on 16 vCPUs (Intel Xeon), summing to 17 min.", "Together these used 5.0 vCPU-hours."]}}